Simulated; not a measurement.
{"formula": "K6HBr3Cl2", "space_group": "C2/m", "property": "electric field gradients and quadrupole couplings", "method": {"name": "r²SCAN+rVV10", "program": "dft", "known_error": "In our tests on 74 crystals, 83 quadrupole couplings of various elements lay typically 10% from the measured ones, and within 25% four times in five, though small ones can be far off."}, "notes": ["The gradients are for atoms at rest. Vzz is the tensor's principal value of largest size. A coupling is the size of eQVzz/h, for the isotope's tabulated quadrupole moment Q (Stone, IAEA, INDC(NDS)-0833, 2021). A site's number counts its element's sites in the structure's order.", "Our tests had no ²H.", "The remaining notes are on the crystal's structure and ground state.", "The gap in r²SCAN+rVV10 is typically 20 to 30% too narrow, by our tests."], "structure": {"cell": {"a": 7.735, "b": 13.389, "c": 7.749, "beta": 109.47}, "sites": [["K", "4i", 0.2441, 0, 0.7672], ["K", "8j", 0.2375, 0.1608, 0.2305], ["H", "2a", 0, 0, 0], ["Br", "2d", 0, 0.5, 0.5], ["Br", "4h", 0, 0.1703, 0.5], ["Cl", "4g", 0, 0.3339, 0]], "relaxed_in": "r²SCAN+rVV10", "starting_structure": "a calculated one from the Alexandria database"}, "values": {"sites": {"K1": {"Vzz_1e21_V_per_m2": 0.47, "asymmetry": 0.28, "isotope": "39K", "quadrupole_coupling_size_MHz": 0.69, "highest_NQR_line_MHz": 0.35}, "K2": {"Vzz_1e21_V_per_m2": 0.43, "asymmetry": 0.22, "isotope": "39K", "quadrupole_coupling_size_MHz": 0.628, "highest_NQR_line_MHz": 0.316}, "H": {"Vzz_1e21_V_per_m2": -0.007, "asymmetry": 0.41, "isotope": "2H", "quadrupole_coupling_size_MHz": 0.0005, "highest_NQR_line_MHz": 0.0004}, "Br1": {"Vzz_1e21_V_per_m2": -2.1, "asymmetry": 0.78, "isotope": "79Br", "quadrupole_coupling_size_MHz": 15.7, "highest_NQR_line_MHz": 8.58}, "Br2": {"Vzz_1e21_V_per_m2": 1.92, "asymmetry": 0.6, "isotope": "79Br", "quadrupole_coupling_size_MHz": 14.4, "highest_NQR_line_MHz": 7.61}, "Cl": {"Vzz_1e21_V_per_m2": -0.88, "asymmetry": 0.01, "Vzz_axis": "at 56° to its shortest bond (to K)", "isotope": "35Cl", "quadrupole_coupling_size_MHz": 1.74, "highest_NQR_line_MHz": 0.871}}}, "ground_state": {"method": "r²SCAN+rVV10", "program": "dft", "energy_above_hull_meV_per_atom": 15, "magnetic_order": "none"}, "notes_on_the_results": {"notes": ["By Löwdin's projections, Cl's p orbital along the axis of Vzz holds 1.94 electrons, and the two across it 1.93 each on average. These counts move charge from anions to cations, so they compare only between sites with like neighbours, and to about 0.03 electron. In our tests an imbalance of under 0.2 electron followed the gradient poorly."]}, "run_times": {"this_property": ["r²SCAN+rVV10 single point with electric field gradients (12 atoms, 96 k-points): 10 s on 16 vCPUs (Intel Xeon).", "r²SCAN+rVV10 single point (12 atoms, 96 k-points): 10 s on 16 vCPUs (Intel Xeon).", "Together these used 5.3 vCPU-minutes."]}}